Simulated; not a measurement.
{"formula": "UAu2", "space_group": "P6/mmm", "property": "Bader charges", "method": {"name": "r²SCAN, with Bader's analysis of the density", "program": "our DFT code", "known_error": "In our tests on over 100 crystals, our DFT code's and VASP's mean charges of an element differed by 0.01 e in the median, and by about 0.3 e at most, in perchlorates, where our DFT code's match a calculation with all the electrons."}, "notes": ["A Bader charge is not an oxidation state: in a salt it's usually smaller, and in an alloy it also counts how the atoms share the space.", "Our own script averages the atoms' charges, and gives any maximum of the density on a bond between two like atoms of a non-metal or metalloid to those atoms.", "Electrons between the atoms, as in an electride, count as an atom's unless the density has a maximum there.", "The values leave out spin–orbit coupling.", "The remaining notes are on the crystal's structure and ground state.", "A measured crystal that otherwise matches it is reported with a distortion to a lower symmetry, which the calculated one lacks.", "A partly filled 5f shell has several states in r²SCAN, and a calculation can end in one that is up to 0.1 eV per atom above the lowest, with another gap and another ranking of the magnetic orders. In our tests, r²SCAN's volumes for metals with moments on uranium ran from 4% too small to 7% too large.", "DFT can miss strong correlation in the 5f bands of uranium, so the real states at the Fermi level may be quite different.", "r²SCAN can give a metal moments that are too large, or that the real one lacks, and can choose the wrong order."], "caution": "The crystal's structure or ground state is in some doubt; see the notes after the results.", "structure": {"cell": {"a": 4.794, "c": 3.152}, "sites": [["U", "1a", 0, 0, 0], ["Au", "2d", "1/3", "2/3", 0.5]], "relaxed_in": "r²SCAN", "starting_structure": "a calculated one from the Materials Project"}, "values": {"mean_charges_e": {"U": 1.52, "Au": -0.76}, "mean_basin_volumes_Å3": {"U": 19.9, "Au": 21.4}}, "ground_state": {"method": "r²SCAN", "program": "our DFT code", "energy_above_hull_meV_per_atom": 0, "magnetic_order": "antiferromagnetic"}, "notes_on_the_results": {"notes": ["The remaining notes are on the crystal's structure and ground state.", "The ground state's moments on uranium are the spins alone, without the orbital moments that spin–orbit coupling brings. The real moments on uranium, and their order, may be quite different, and in many such metals they vanish.", "In its magnetic order, a distortion strains the crystal by up to 0.3%, which is averaged out in the structure that is given."]}, "run_times": {"this_property": ["Our DFT code, r²SCAN single point with Bader charges (6 atoms, 640 k-points, spin-polarised): 80 s on 4 vCPUs (AMD EPYC)."]}}